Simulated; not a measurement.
{"formula": "RbLiPbCl6", "space_group": "P312", "property": "spin–orbit splittings at the band edges", "method": {"name": "r²SCAN with spin–orbit coupling", "program": "dft", "known_error": "In our tests on 11 semiconductors with no atom heavier than tellurium, r²SCAN's split-off energies were typically 5% under the measured ones (in Carrier and Wei, arXiv:cond-mat/0403409), while its gaps are usually too narrow, and its spin splittings have had only one test against measurement (Sakano et al., arXiv:1205.3005)."}, "notes": ["The bands, and so the gap, were made self-consistent with spin–orbit coupling, with no atom moved.", "Coordinates of k are in the reciprocal axes of the conventional cell.", "The remaining notes are on the crystal's structure and ground state.", "The gap of a halide in r²SCAN+rVV10 is typically 25 to 35% too narrow, by our tests."], "values": {"r²SCAN_gap_without_the_coupling_eV": 2.11, "r²SCAN_gap_with_the_coupling_eV": 2.11, "valence_top_at": "near k = (0, 0, 0.33)", "conduction_bottom_at": "Γ", "valence_spin_splitting_meV": 15, "valence_spin_splitting_coefficient_α_eV_Å": 0.06, "conduction_spin_splitting_meV": 0, "conduction_spin_splitting_coefficient_α_eV_Å": "under 0.05"}, "structure": {"cell": {"a": 6.572, "c": 7.214}, "sites": [["Rb", "1a", 0, 0, 0], ["Li", "1d", "1/3", "2/3", 0.5], ["Pb", "1f", "2/3", "1/3", 0.5], ["Cl", "6l", 0.3691, 0, 0.7028]], "relaxed_in": "r²SCAN+rVV10", "starting_structure": "a calculated one from the Alexandria database"}, "ground_state": {"method": "r²SCAN+rVV10", "program": "dft", "energy_above_hull_meV_per_atom": 51, "magnetic_order": "none"}, "notes_on_the_results": {"notes": ["Without the coupling, neither edge is a threefold level that lies clear of the other bands, so no split-off energy is given.", "Spins at the valence edge: the band's two branches lie 15 meV apart. The edge lies 0.145 Å⁻¹ from A, where time reversal makes them meet, and 4.3 meV higher than the band there. Near A they part by 2αk, with a linear coefficient α of 0.06 eV Å along [0 0 1] and next to nothing across it. The spins keep mostly to one axis, along [0 0 1]. Their component along it makes up 100% of their squared length, with each direction of k weighted by its splitting squared. Rashba's pattern makes up 0% of the spins' squared length, with the same weights.", "Spins at the conduction edge: the band's two branches lie within 1 meV of each other. Near Γ they have no splitting that is linear in k, or one with a coefficient under 0.05 eV Å. The fit gives about 0.009, which is too small to be resolved here."]}, "run_times": {"this_property": ["r²SCAN single point, 2 runs (9 atoms): 13 s (4×4×4 k-mesh) and 20 s (180 k-points) on 4 vCPUs (Intel Xeon).", "r²SCAN single point with band energies, 3 runs (9 atoms, 4×4×4 k-mesh): from 14 s (bands at 12 k-points) to 20 s (bands at 40 k-points) on 4 vCPUs (Intel Xeon), summing to 54 s.", "r²SCAN+SOC single point with band energies (9 atoms, 4×4×4 k-mesh, with a search for the band edges over many further k-points): 11 s on 16 vCPUs (AMD EPYC).", "Together these used 8.7 vCPU-minutes."]}}